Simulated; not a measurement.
{"formula": "CeN", "space_group": "Fm-3m", "property": "magnetic moments under pressure", "method": {"name": "r²SCAN, from cells of slightly less and more volume with the shape and atoms relaxed, at 0 K", "program": "dft", "known_error": "In our tests of r²SCAN on three strongly magnetic metals, the net moment's fall with pressure was within 12% of the measured one in two of them, but three times too small in YFe₂, and in 29 crystals whose d ln m/d ln V was 1 or more, another meta-GGA found no magnetic order in half, and typically differed by a factor of two in the rest."}, "notes": ["The remaining notes are on the crystal's structure and ground state.", "r²SCAN leaves the 4f electron of trivalent Ce at the Fermi level, which can make an insulator a metal. A partly filled 4f shell has several states in r²SCAN, and a calculation can end in one that is up to 0.1 eV per atom above the lowest.", "r²SCAN can give a metal moments that are too large, or that the real one lacks, and can choose the wrong order."], "caution": "The crystal's structure or ground state is in some doubt; see the notes after the results.", "values": {"log_moment_slope_with_log_volume": 2.62, "hydrostatic_bulk_modulus_GPa": 123}, "measured": ["The measured bulk modulus is 156 GPa, with its pressure derivative fixed at 4, at room temperature, by x-ray diffraction under pressure, on a powder (Staun Olsen et al., Journal of Alloys and Compounds, 2012).", "Another published value of the bulk modulus is 135.2 GPa, at room temperature, by x-ray diffraction under pressure, on a powder (Nielsen et al., arXiv:1701.04237, 2017).", "A bulk modulus that is fitted to volumes under pressure depends on how fast the fit lets it rise with pressure, and can be off by several per cent. At room temperature it also tends to lie below its value at 0 K.", "Measured: bulk modulus 153 GPa (X-ray diffraction under pressure).", "Measured: bulk modulus 135.2 GPa (powder, angle-dispersive synchrotron XRD in diamond anvil cell)."], "structure": {"cell": {"a": 5.08}, "sites": [["Ce", "4a", 0, 0, 0], ["N", "4b", 0.5, 0.5, 0.5]], "relaxed_in": "r²SCAN", "starting_structure": "a measured one from the Crystallography Open Database"}, "ground_state": {"method": "r²SCAN", "program": "dft", "energy_above_hull_meV_per_atom": 0, "magnetic_order": "ferromagnetic", "kind_of_order_is_decided_in_this_method": false}, "notes_on_the_results": {"notes": ["With 2% less and more volume (steps of 0.02 in ln V), and the shape and atoms relaxed, in the same magnetic order, the pressure changes by +2.56 and −2.36 GPa, which is a bulk modulus of 123 GPa.", "The integral of the spin density's size, which is 0.40 μB per atom, changes by −5.54% when squeezed and by +4.95% when stretched, so d ln m/d ln V is 2.62. The net moment changes by −0.039 and +0.035 μB per formula unit.", "The remaining notes are on the crystal's structure and ground state.", "The magnetic order is undecided, since the lowest states are too close to rank with confidence."]}, "run_times": {"this_property": ["r²SCAN relaxation in a fixed cell, 3 runs (2 atoms, 19×19×19 k-mesh, spin-polarised, 1 step): 23 to 25 s each on 4 vCPUs (AMD EPYC), summing to 72 s."]}}